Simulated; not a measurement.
{"step": "Al(CH3CH(CH2)CH3)(acac)* → Al(acac)* + CH3CH(CH2)CH3*", "abbreviations": {"CH3CH(CH2)CH3": "isobutyl, C4H9", "acac": "acetylacetonate, C5H7O2"}, "face": "RuAl(110)", "about": "Part of a network of reactions for the thermal atomic layer deposition of RuAl on itself. The slab was cut from the crystal at rev-vdW-DF2's lattice (a = 2.993 Å), and is 6.3 Å thick, with its lowest 50% of atoms held and Al and Ru outermost. In rev-vdW-DF2 its surface energy is 42% above that of the lowest face that was tried, (100), at chemical potentials midway between those of the film's equilibria with its two neighbouring solids. In rev-vdW-DF2's tests of this slab with Cl, CO and an adatom, a finer k-mesh than the energies' moved an energy of adsorption by up to 0.007 eV (0.4%), a wider cell (where the site was the same) by 0.01 eV (0.6%), and more held layers by 0.05 eV (2.7%), where the percentages are of those energies' mean size. The clean slab has no moment in rev-vdW-DF2, but r²SCAN+rVV10 has a magnetic state that is 1 meV an atom lower, which isn't used.", "method": "Plane-wave PAW DFT in our DFT code. rev-vdW-DF2 made the structures and vibrations, from starts that learned potentials proposed, and r²SCAN+rVV10, optB88-vdW and RPBE are single points on those structures. optB88-vdW is close kin to rev-vdW-DF2, so their agreement shows little, and RPBE has no dispersion, so it binds large fragments too weakly. A star marks what is adsorbed. Each fragment is alone in its cell on a clean face, where a film that grows is crowded and rough. Energies are electronic, with no zero-point energy unless they say so. The slab is Al56Ru56, with its lowest 56 atoms held, in a cell of 1.77 nm² by 27.5 Å, with a dipole correction. Its k-mesh is 2×2 shifted for structures and 3×3 shifted for energies, which are extrapolated from a Gaussian smearing of 0.2 eV. Each energy had a search for lower electronic states. rev-vdW-DF2's also tested for a magnet, and the other methods have spin only where it found one. Wavenumbers are with the slab held still, so by the reduced mass the stretch of a bond to one of its atoms is too low, by up to about half where that atom is much the lighter. Reactants and products are each at their lowest found, and apart, from runs that aren't among those timed here. Atoms count as bonded within 1.22 times the sum of their covalent radii plus 0.1 Å, and hollows of different stacking aren't told apart.", "search": "The learned potential PET-MAD began 18 scans and 40 guesses with the bonds half made, and refined the lowest, which it also tried at 24 other places. Another learned potential climbed from 32 copies of the lowest tops. DFT tried 3 of the lowest paths, and a lower one may exist. Moves between sites and conformers are taken to be faster than the step. One calculator jumped between all these structures, which is the likely cause of any warning on its trajectory's energy.", "known_errors": ["Against 15 barriers of small molecules on Ru, Rh, Ir and NiAl, derived from measurements (three are those of functionals that match molecular beams, one of them RPBE), the mean absolute error was 0.41 eV (46% of the mean size) in rev-vdW-DF2, 0.50 (55%) in r²SCAN+rVV10, 0.35 (39%) in optB88-vdW and 0.16 (18%) in RPBE. On average rev-vdW-DF2 put the 7 from the gas 0.56 eV (77%) too low, the 5 splittings on the surface 0.29 eV (31%) too low and the 3 recombinations 0.28 eV (22%) too high. In rev-vdW-DF2, 29 differences between them of over 0.2 eV (0.87 on average) were 58% off, and 86% had the right sign. So rev-vdW-DF2 missed our pass mark (0.2 eV and 25%, with differences under 50% off and 85% right in sign). RPBE met it. Trends between faces are barely tested. No measured case had a halogen, a precursor or a large ligand, or was on Mo or a silicide.", "In all 26 whole reactions that were checked against tabulated enthalpies (of metal halides, carbonyls and RuO₄), all four methods put the way from the gaseous precursor to the film too far uphill, by a mean 1.6 to 1.9 eV a molecule (47% to 57% of the mean size). Their spread doesn't show this error, and how it's shared among the steps is unknown.", "A random 162 steps were searched again on PET-MAD alone, about three times as hard and from another seed. In rev-vdW-DF2 its top was over 0.1 eV lower (about 14% of a typical barrier) in 24, and that much higher in 11. Only 10 of the lower ones were converged saddles that lead to the products, and those were at most 0.5 eV lower.", "As a test of the program alone, VASP made r²SCAN+rVV10 single points on the same structures for 1099 steps of smaller fragments without spin. Its barriers differed from our DFT code's by a mean 0.004 eV (0.6% of their mean size), and by at most 0.03."], "outcome": "The top is a saddle that was converged on DFT's forces, with a negative curvature along its mode. DFT relaxations from its two sides gave the structures before and after it. Those could stop at 0.05 eV/Å, so either may be a shelf and no true minimum.", "top_above_the_reactants_eV": {"r²SCAN+rVV10": 1.18, "optB88-vdW": 1.09, "RPBE": 0.55}, "reaction_energy_eV": {"rev-vdW-DF2": 0.21, "r²SCAN+rVV10": 0.25, "optB88-vdW": 0.26, "RPBE": -0.69, "range": "0.95 eV, 270% of their mean size (0.05 eV without RPBE)", "signs": "differ, but only by RPBE's"}, "rates": {"about": "By transition-state theory, at kT/h over the highest in free energy of the top and the two sides, with no tunnelling, diffusion or count of equivalent paths. Where two fragments meet, a constant is per site, and is to be multiplied by both coverages. The adsorbate's atoms vibrate harmonically on a rigid slab, with imaginary modes and those under 50 cm⁻¹ raised to that, which understates the entropy of what is loosely bound.", "°C": [200, 300, 400], "forward": {"rev-vdW-DF2_zero_point_change_to_the_top_eV": 0.01, "rev-vdW-DF2_prefactor_over_the_top_at_300_°C_per_s": "1.8e+14", "log10_rate_constant_per_s": {"rev-vdW-DF2": [2.0, 4.2, 5.7], "r²SCAN+rVV10": [1.5, 3.8, 5.4], "optB88-vdW": [2.5, 4.6, 6.1], "RPBE": [8.2, 9.3, 10.1], "range": [6.7, 5.5, 4.7], "range_without_RPBE": [1.0, 0.8, 0.7]}}, "backward": {"rev-vdW-DF2_zero_point_change_to_the_top_eV": -0.01, "rev-vdW-DF2_prefactor_over_the_top_at_300_°C_per_s": "1.8e+12", "log10_rate_constant_per_s": {"rev-vdW-DF2": [2.5, 4.2, 5.4], "r²SCAN+rVV10": [2.4, 4.1, 5.3], "optB88-vdW": [3.5, 5.0, 6.1], "RPBE": [-0.9, 1.4, 3.0], "range": [4.4, 3.6, 3.1], "range_without_RPBE": [1.1, 0.9, 0.8]}}}, "in_rev-vdW-DF2": {"apart": {"Al(CH3CH(CH2)CH3)(acac)*": "Al to 2 Al and 1 Ru; H to 1 Ru (×2); C to 1 Ru (×3); O to 1 Al (×2)", "Al(acac)*": "Al to 2 Al and 2 Ru", "CH3CH(CH2)CH3*": "C to 1 Al and 2 Ru; H to 1 Ru (×2); C to 1 Ru"}, "along_the_path": {"before": {"eV_against_the_top_on_the_structures_mesh": -0.49, "parting_Al1–C2_Å": 2.01, "bonded": "Al to 1 Al and 2 Ru; O to 1 Ru"}, "top": {"eV_against_the_top_on_the_structures_mesh": 0.0, "parting_Al1–C2_Å": 2.46, "bonded": "Al to 1 Al and 2 Ru; C to 1 Al; H to 1 Ru (×2); O to 1 Ru"}, "after": {"eV_against_the_top_on_the_structures_mesh": -0.48, "parting_Al1–C2_Å": 4.25, "bonded": "Al to 2 Al and 2 Ru; C to 1 Ru; O to 1 Ru"}}, "at_the_top": {"bonds_to_the_slab_Å": {"Al1–Ru(s)": [2.37, 2.87], "Al1–Al(s)": [2.67], "C2–Al(s)": [2.25], "H3–Ru(s)": [1.9], "H8–Ru(s)": [2.01], "O20–Ru(s)": [2.27]}, "own_bonds_Å": {"Al1–C2": 2.46, "C2–H3": 1.18, "C2–C5": 1.55, "C5–C7": 1.52, "C5–C11": 1.53, "C15–C19": 1.48, "Al1–O20": 1.87, "C19–O20": 1.31, "C19–C21": 1.4, "C21–C23": 1.4, "C23–C24": 1.5, "Al1–O28": 1.81, "C23–O28": 1.3}, "bader_charge_e": 0.37, "bader_charges_e": {"Al1": 2.08, "C2": -0.68, "C5": 0.08, "C7": -0.01, "C11": 0.02, "C15": 0.0, "C19": 0.67, "O20": -1.3, "C21": -0.03, "C23": 0.7, "C24": 0.03, "O28": -1.31}, "work_function_eV": {"clean": 4.91, "with_it": 3.67}, "d_band_centre_of_the_bonded_atoms_when_clean_eV": -0.83, "largest_move_of_a_slab_atom_Å": 0.13, "wavenumbers_cm-1": "105i 37 43 58 72 79 98 107 121 132 146 154 161 164 185 195 231 260 278 340 365 396 403 425 453 482 513 519 589 604 626 686 788 796 858 913 931 937 945 990 991 1000 1011 1012 1060 1113 1172 1172 1189 1275 1281 1287 1303 1325 1342 1351 1356 1384 1390 1398 1399 1416 1418 1438 1443 1455 1470 1526 2153 2547 2826 2872 2908 2914 2925 2950 2960 2991 3000 3003 3013 3040 3055 3120"}}, "notes": ["Whatever has over nine atoms other than H is in a wider cell than the rest. Each energy is taken against its own cell's clean slab."], "run_times": ["a search for a fragment's poses with the learned potential PET-MAD (140 atoms): 1,597 s on 16 vCPUs (Intel Xeon).", "a search for a step's saddles with the learned potential PET-MAD (140 atoms): 3,283 s on 16 vCPUs (AMD EPYC).", "rev-vdW-DF2 search for a saddle and its ends in our DFT code, with the learned potential PET-MAD choosing the steps, 2 runs (140 atoms): 3,086 to 15,193 s each on 16 vCPUs (Intel Xeon).", "rev-vdW-DF2 relaxation of a slab in our DFT code (112 atoms): 59 s on 16 vCPUs (Intel Xeon).", "rev-vdW-DF2 single point on a slab in our DFT code, with a search for lower electronic states, 3 runs (112 to 140 atoms): 66 to 688 s each on 16 vCPUs (AMD EPYC, Intel Xeon).", "r²SCAN+rVV10 single point on a slab in our DFT code, with a search for lower electronic states, 2 runs (112 to 140 atoms): 235 to 337 s each on 16 vCPUs (AMD EPYC).", "optB88-vdW single point on a slab in our DFT code, with a search for lower electronic states, 2 runs (112 to 140 atoms): 145 to 276 s each on 16 vCPUs (Intel Xeon).", "RPBE single point on a slab in our DFT code, with a search for lower electronic states, 2 runs (112 to 140 atoms): 84 to 196 s each on 16 vCPUs (Intel Xeon).", "searches for saddles and their ends with a learned potential, and not DFT (140 atoms): 33 s on one shared H100.", "rev-vdW-DF2 force constants of an adsorbate by finite differences in our DFT code, 5 runs (140 atoms): 788 to 3,467 s each on 16 vCPUs (AMD EPYC, Intel Xeon)."]}